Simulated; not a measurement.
{"step": "CH3CHC* → CH2CHC* + H*", "face": "Ru(10-15)", "about": "Part of a network of reactions for the thermal atomic layer deposition of Ru on itself. The slab was cut from the crystal at rev-vdW-DF2's lattice (a = 2.711, c = 4.276 Å), and is 7.2 Å thick, with its lowest 50% of atoms held. It has narrow (0001) terraces, between steps of both close-packed sorts. In rev-vdW-DF2's tests of this slab with Cl, CO and an adatom, a finer k-mesh than the energies' moved an energy of adsorption by up to 0.01 eV (0.6%), a wider cell (where the site was the same) by 0.01 eV (0.6%), and more held layers by 0.13 eV (7.0%), where the percentages are of those energies' mean size.", "method": "Plane-wave PAW DFT in our DFT code. rev-vdW-DF2 made the structures and vibrations, from starts that learned potentials proposed, and r²SCAN+rVV10, optB88-vdW and RPBE are single points on those structures. optB88-vdW is close kin to rev-vdW-DF2, so their agreement shows little, and RPBE has no dispersion, so it binds large fragments too weakly. A star marks what is adsorbed. Each fragment is alone in its cell on a clean face, where a film that grows is crowded and rough. Energies are electronic, with no zero-point energy unless they say so. The slab is Ru80, with its lowest 40 atoms held, in a cell of 1.35 nm² by 25 Å, with a dipole correction. Its k-mesh is 2×2 shifted for structures and 3×3 for energies, which are extrapolated from a Gaussian smearing of 0.2 eV. Each energy had a search for lower electronic states. rev-vdW-DF2's also tested for a magnet, and the other methods have spin only where it found one. Wavenumbers are with the slab held still, so by the reduced mass the stretch of a bond to one of its atoms is too low, by up to about half where that atom is much the lighter. Reactants and products are each at their lowest found, and apart, from runs that aren't among those timed here. Atoms count as bonded within 1.22 times the sum of their covalent radii plus 0.1 Å, and hollows of different stacking aren't told apart.", "search": "The learned potential PET-MAD began 18 scans and 40 guesses with the bonds half made, and refined the lowest, which it also tried at 24 other places. Another learned potential climbed from 32 copies of the lowest tops. DFT tried 1 of the lowest paths, and a lower one may exist. Moves between sites and conformers are taken to be faster than the step. One calculator jumped between all these structures, which is the likely cause of any warning on its trajectory's energy.", "known_errors": ["Against 15 barriers of small molecules on Ru, Rh, Ir and NiAl, derived from measurements (three are those of functionals that match molecular beams, one of them RPBE), the mean absolute error was 0.41 eV (46% of the mean size) in rev-vdW-DF2, 0.50 (55%) in r²SCAN+rVV10, 0.35 (39%) in optB88-vdW and 0.16 (18%) in RPBE. On average rev-vdW-DF2 put the 7 from the gas 0.56 eV (77%) too low, the 5 splittings on the surface 0.29 eV (31%) too low and the 3 recombinations 0.28 eV (22%) too high. In rev-vdW-DF2, 29 differences between them of over 0.2 eV (0.87 on average) were 58% off, and 86% had the right sign. So rev-vdW-DF2 missed our pass mark (0.2 eV and 25%, with differences under 50% off and 85% right in sign). RPBE met it. Trends between faces are barely tested. No measured case had a halogen, a precursor or a large ligand, or was on Mo or a silicide.", "A random 162 steps were searched again on PET-MAD alone, about three times as hard and from another seed. In rev-vdW-DF2 its top was over 0.1 eV lower (about 14% of a typical barrier) in 24, and that much higher in 11. Only 10 of the lower ones were converged saddles that lead to the products, and those were at most 0.5 eV lower.", "As a test of the program alone, VASP made r²SCAN+rVV10 single points on the same structures for 1099 steps of smaller fragments without spin. Its barriers differed from our DFT code's by a mean 0.004 eV (0.6% of their mean size), and by at most 0.03."], "outcome": "The top is a saddle that was converged on DFT's forces, with a negative curvature along its mode. DFT relaxations from its two sides gave the structures before and after it. Those could stop at 0.05 eV/Å, so either may be a shelf and no true minimum.", "top_above_the_reactants_eV": {"rev-vdW-DF2": 0.08, "r²SCAN+rVV10": 0.08, "optB88-vdW": 0.11, "RPBE": 0.12, "range": "0.04 eV, of values near zero (0.03 eV without RPBE)"}, "reaction_energy_eV": {"rev-vdW-DF2": -0.57, "r²SCAN+rVV10": -0.66, "optB88-vdW": -0.55, "RPBE": -0.48, "range": "0.18 eV, 32% of their mean size (0.11 eV without RPBE)", "signs": "agree"}, "rates": {"about": "By transition-state theory, at kT/h over the highest in free energy of the top and the two sides, with no tunnelling, diffusion or count of equivalent paths. Where two fragments meet, a constant is per site, and is to be multiplied by both coverages. The adsorbate's atoms vibrate harmonically on a rigid slab, with imaginary modes and those under 50 cm⁻¹ raised to that, which understates the entropy of what is loosely bound.", "°C": [200, 300, 400], "forward": {"rev-vdW-DF2_zero_point_change_to_the_top_eV": -0.09, "rev-vdW-DF2_prefactor_over_the_top_at_300_°C_per_s": "4.4e+12", "log10_rate_constant_per_s": {"rev-vdW-DF2": [12.7, 12.7, 12.7], "r²SCAN+rVV10": [12.7, 12.7, 12.8], "optB88-vdW": [12.4, 12.4, 12.5], "RPBE": [12.3, 12.4, 12.5], "range": [0.4, 0.3, 0.3], "range_without_RPBE": [0.3, 0.3, 0.3]}}, "backward": {"rev-vdW-DF2_zero_point_change_to_the_top_eV": 0.0, "rev-vdW-DF2_prefactor_over_the_top_at_300_°C_per_s": "9.4e+12", "log10_rate_constant_per_s": {"rev-vdW-DF2": [6.0, 7.3, 8.1], "r²SCAN+rVV10": [5.0, 6.5, 7.5], "optB88-vdW": [5.9, 7.2, 8.1], "RPBE": [6.5, 7.7, 8.5], "range": [1.5, 1.2, 1.0], "range_without_RPBE": [1.0, 0.8, 0.6]}}}, "in_rev-vdW-DF2": {"apart": {"CH3CHC*": "C to 3 Ru; C to 2 Ru; C to 1 Ru; H to 1 Ru", "CH2CHC*": "C to 3 Ru; C to 1 Ru; C to 2 Ru; H to 1 Ru", "H*": "H to 2 Ru"}, "along_the_path": {"before": {"eV_against_the_top_on_the_structures_mesh": -0.08, "parting_C4–H5_Å": 1.18, "bonded": "C to 3 Ru; C to 2 Ru; C to 1 Ru; H to 1 Ru"}, "top": {"eV_against_the_top_on_the_structures_mesh": 0.0, "parting_C4–H5_Å": 1.44, "bonded": "C to 3 Ru; C to 2 Ru; C to 1 Ru; H to 1 Ru"}, "after": {"eV_against_the_top_on_the_structures_mesh": -0.55, "parting_C4–H5_Å": 2.85, "bonded": "C to 3 Ru; C to 2 Ru; C to 1 Ru; H to 3 Ru"}}, "at_the_top": {"bonds_to_the_slab_Å": {"C1–Ru(s)": [2.04, 2.04, 2.04], "C2–Ru(s)": [2.25, 2.46], "C4–Ru(s)": [2.26], "H5–Ru(s)": [1.75]}, "own_bonds_Å": {"C1–C2": 1.46, "C2–H3": 1.12, "C2–C4": 1.47, "C4–H6": 1.09, "C4–H7": 1.1}, "bader_charge_e": -0.68, "bader_charges_e": {"C1": -0.49, "C2": -0.17, "H3": 0.02, "C4": -0.1, "H5": -0.07, "H6": 0.06, "H7": 0.07}, "work_function_eV": {"clean": 4.87, "with_it": 4.55}, "d_band_centre_of_the_bonded_atoms_when_clean_eV": -1.45, "largest_move_of_a_slab_atom_Å": 0.13, "wavenumbers_cm-1": "788i 136 249 332 354 381 453 463 541 806 896 987 1087 1107 1136 1247 1390 1628 2696 2980 3068", "structure_Å": "C1 0.00 0.00 -0.05; C2 1.00 0.00 1.01; H3 1.15 0.95 1.58; C4 1.35 -1.22 1.76; H5 2.26 -2.20 1.21; H6 1.83 -1.04 2.73; H7 0.56 -1.97 1.80; Ru(s) 0.15 1.44 -1.49; Ru(s) 0.44 -1.36 -1.51; Ru(s) -1.95 -0.20 -0.63; Ru(s) 2.43 1.67 -0.10; Ru(s) 2.68 -1.06 -0.05"}}, "run_times": ["a search for a fragment's poses with the learned potential PET-MAD (87 atoms): 429 s on 16 vCPUs (AMD EPYC).", "a search for a step's saddles with the learned potential PET-MAD (87 atoms): 452 s on 16 vCPUs (Intel Xeon).", "rev-vdW-DF2 search for a saddle and its ends in our DFT code, with the learned potential PET-MAD choosing the steps (87 atoms): 1,062 s on 16 vCPUs (Intel Xeon).", "rev-vdW-DF2 relaxation of a slab in our DFT code (80 atoms): 45 s on 16 vCPUs (AMD EPYC).", "rev-vdW-DF2 single point on a slab in our DFT code, with a search for lower electronic states, 3 runs (80 to 87 atoms): 31 to 497 s each on 16 vCPUs (AMD EPYC).", "r²SCAN+rVV10 single point on a slab in our DFT code, with a search for lower electronic states, 2 runs (80 to 87 atoms): 170 to 416 s each on 16 vCPUs (AMD EPYC).", "optB88-vdW single point on a slab in our DFT code, with a search for lower electronic states, 2 runs (80 to 87 atoms): 45 to 75 s each on 16 vCPUs (AMD EPYC).", "RPBE single point on a slab in our DFT code, with a search for lower electronic states, 2 runs (80 to 87 atoms): 39 to 75 s each on 16 vCPUs (AMD EPYC, Intel Xeon).", "searches for saddles and their ends with a learned potential, and not DFT (87 atoms): 24 s on one shared H100.", "rev-vdW-DF2 force constants of an adsorbate by finite differences in our DFT code, 2 runs (87 atoms): 452 to 524 s each on 16 vCPUs (AMD EPYC)."]}